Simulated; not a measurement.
{"formula": "RbTl3U2Se6", "space_group": "C2/m", "property": "orbital make-up of the electronic states", "method": {"name": "r²SCAN+rVV10, with Löwdin's projections of the states", "program": "our DFT code", "known_error": "In our tests on 61 crystals, our DFT code and VASP agreed within 0.05 eV on a centre and 1 point on a share nine times in ten, but another choice of orbitals often changes a share by 10 to 60% of itself, and typically moves a centre by 0.1 eV, or by 0.3 for an early metal's d and 0.7 for a metal's p."}, "notes": ["Our DFT code projects the states on free atoms' orbitals, made orthogonal by Löwdin's method, and our own script averages over energy, so counts and shares are approximate.", "A shell's centre is the mean energy of the middle 80% of its filled states, over all its element's atoms, and its marks are the means around their 10% and 90% points. Its count includes its share of the bonds, so a formally empty shell has one too.", "Energies are from the valence-band top, and states are counted down to −12 eV, or −17 for Rb 4p, Tl 6s, Tl 6p, U 6d and Se 4p. A shell may have gaps between its marks, so its centre is a mean and needn't be a level. Weight in a distant band can pull a mark far out, and the centre too.", "In reality the 5f states of U are much changed by spin–orbit coupling and by correlation, which are left out, so their figures are only a rough guide.", "The shares of the highest filled and the lowest empty state are means over any states that are degenerate with them. Those within 0.3 eV can differ, since a flatter band nearby can outweigh that state.", "The rest of the states lies in shells that aren't named, such as most elements' outer s, or in no orbital, as between the atoms. Most metals' empty p shells aren't projected on, so their neighbours' counts and shares take in part of that weight.", "The d shell of U is wide enough to take in part of the neighbours' states, so its weight in the filled states can be too high.", "These states are calculated without spin–orbit coupling, which would split Rb 4p, Se 4p and Tl 6p, and could mix or swap the make-up of the band edges.", "The remaining notes are on the crystal's structure and ground state.", "A partly filled 5f shell has several states in r²SCAN, and a calculation can end in one that is up to 0.1 eV per atom above the lowest, with another gap and another ranking of the magnetic orders.", "The ground state's moments on uranium are the spins alone, without the orbital moments that spin–orbit coupling brings. The real moments on uranium, and their order, may be quite different, or they may vanish.", "r²SCAN puts the filled 5f levels of uranium too high and the empty ones too low, so the real gap may be much wider than r²SCAN's.", "The ground state's band edges weren't searched for again with spin–orbit coupling, so its gap with that may be too wide. The ground state's two gaps alone don't show whether spin–orbit coupling has inverted the bands.", "With spin–orbit coupling a gap in r²SCAN+rVV10 is usually too narrow, unless the bands are inverted, so it needn't be nearer the real one than the gap without.", "r²SCAN+rVV10 can choose the wrong magnetic order, or give one to a crystal that really has none."], "values": {"filled_shells": {"Rb 4p": {"electrons_per_atom": 6.0, "centre_eV": -10.9, "lower_mark_eV": -11.3, "upper_mark_eV": -10.6}, "Tl 6s": {"electrons_per_atom": 1.9, "centre_eV": -5.0, "lower_mark_eV": -6.2, "upper_mark_eV": -1.3}, "Tl 6p": {"electrons_per_atom": 0.9, "centre_eV": null, "lower_mark_eV": null, "upper_mark_eV": -1.8}, "U 6d": {"electrons_per_atom": 2.3, "centre_eV": null, "lower_mark_eV": null, "upper_mark_eV": -1.6}, "U 5f": {"electrons_per_atom": 2.9, "centre_eV": -0.83, "lower_mark_eV": -2.3, "upper_mark_eV": -0.3}, "Se 4p": {"electrons_per_atom": 4.5, "centre_eV": -2.49, "lower_mark_eV": -4.3, "upper_mark_eV": -1.3}}, "shares_within_0.3_eV_of_the_valence_band_top_percent": {"U 5f": 85, "Se 4p": 10, "U 6d": 3, "Tl 6p": 1, "the rest": 1}, "shares_within_0.3_eV_of_the_conduction_band_bottom_percent": {"U 5f": 83, "Se 4p": 8, "U 6d": 5, "Tl 6p": 2, "the rest": 2}, "shares_of_the_highest_filled_state_percent": {"U 5f": 84, "Se 4p": 15, "U 6d": 1, "the rest": 1}, "shares_of_the_lowest_empty_state_percent": {"U 5f": 81, "Se 4p": 8, "U 6d": 6, "Tl 6p": 2, "the rest": 3}}, "structure": {"cell": {"a": 19.649, "b": 4.311, "c": 9.114, "beta": 102.77}, "sites": [["Rb", "2a", 0, 0, 0], ["Tl", "2c", 0, 0, 0.5], ["Tl", "4i", 0.3432, 0, 0.168], ["U", "4i", 0.3258, 0, 0.666], ["Se", "4i", 0.1765, 0, 0.5587], ["Se", "4i", 0.1833, 0, 0.1298], ["Se", "4i", 0.4642, 0, 0.7225]], "relaxed_in": "r²SCAN+rVV10", "starting_structure": "a calculated one from the Alexandria database"}, "ground_state": {"method": "r²SCAN+rVV10", "program": "our DFT code", "energy_above_hull_meV_per_atom": 40, "magnetic_order": "antiferromagnetic"}, "notes_on_the_results": {"notes": ["Part of Tl 6p lies far down, among the s bands, which pull its lower mark down to −12.6 eV, and can pull its centre too, which comes out at −4.20 eV, so neither is given as a value.", "Part of U 6d lies far down, among the s bands, which pull its lower mark down to −12.8 eV, and can pull its centre too, which comes out at −4.14 eV, so neither is given as a value.", "The highest energy at which Rb 4p holds most of the states is −10.59 eV, with no empty range between that and the next filled states."]}, "run_times": {"this_property": ["Our DFT code, r²SCAN+rVV10 single point with density of states (24 atoms, 84 k-points, 273-point k-mesh for the density of states, spin-polarised): 17 min on 16 vCPUs (Intel Xeon)."]}}